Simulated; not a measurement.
{"property": "formation energy and charge levels of a defect in a 2D semiconductor or insulator", "host": "monolayer WSSe (Janus 2H)", "formula": "WSSe", "defect": "Au on a site of Se", "symbol": "Au_Se", "series": ["Atoms on a site of Se, in monolayer WSSe, with what is put in changing", "Monolayers with Au on the site of an anion, with the host changing"], "method": "Plane-wave PAW DFT in our DFT code, on a free-standing monolayer that repeats only in its plane, with no symmetry and no vibrations. r²SCAN+rVV10 made 61 rough relaxations in a cell of 48 sites at one k-point, from different sites, remade bonds, random moves and net spins, and from the lowest neutral shapes among 120 relaxations in a learned potential. The search had no starts from the learned potential PET-MAD. In 3,051 other cases its starts gave a neutral form over 0.1 eV (4% of a typical gap) below the other first starts' in 1.0%, and such a form of another defect in 2.4%. That test covered only neutral states. r²SCAN+rVV10 relaxed the lowest few at each charge in the main cell of 108 sites at Γ, and HSE06, which has no dispersion here, relaxed the lowest few of those, and each charge's shape at the next. r²SCAN+rVV10 also tried HSE06's lowest. rev-vdW-DF2 relaxed only r²SCAN+rVV10's lowest, or failing that HSE06's. Each of these three functionals has its own lattice, which is held. Forces were brought under 0.025 eV/Å. The charges from −2 to +2 were tried. The screened hybrid is a single point on HSE06's structure. It is r²SCAN with a share of exact exchange that follows the sheet's calculated screening, from 7% at short range to 100% at long range. Spin–orbit coupling is only in the values that name it, which are single points with any moment along the normal. Each listed charge's lowest state in the main cell was tested by our DFT code's search for lower electronic states. A charged cell is corrected to a lone defect by our own form of the dielectric-slab correction (after Komsa and others, Phys. Rev. X 4, 031044), with r²SCAN+rVV10's static polarisabilities and the far atoms' potentials.", "lab_check_and_known_error": "This kind missed its lab check for levels, sites and ionisation energies, and passed it for the type of doping. The levels were measured by tunnelling in Mo and W dichalcogenides on substrates, while these sheets are free, and are themselves uncertain by 0.1 to 0.35 eV. With spin–orbit shifts added, HSE06's one-electron levels missed 21 measured depths by 0.30 eV on average (14% of the gap, against a mark of 10%), mostly by being shallower, and ordered 87% of clearly different pairs rightly. Its charge transition levels missed 12 by 0.29 eV (15%), the screened hybrid's by 0.27 (14%), and both ordered only 55% rightly. HSE06 had the measured type of doping in 24 of 26 cases, and the site, shape or spin in 10 of 14, some of them measured on thicker crystals, and two hosts' ionisation energies missed by 3% on average. Before doubtful measurements were set aside those were 25 of 29, 10 of 15 and, for three hosts, 6%. No formation energy was checked against a measurement. In r²SCAN+rVV10, and mostly in Mo and W dichalcogenides, a cell about twice as large moved formation energies and levels by 0.02 eV on average (under 1% of the mean energy or gap), though a shallow carrier's can move by 0.2. In that functional VASP repeated 49 formation energies to 0.02 eV on average (0.7% of their mean size), and 99 levels to under 0.01 eV (0.3% of the gap). In 59 cases from across this kind, a search with three times the starts found an HSE06 state that was over 0.1 eV lower (4% of a typical gap) at 10 of 195 charges, by up to 0.85 eV, though at none in a Mo or W dichalcogenide.", "definitions": "A defect counts as named while its guests stay near their sites and no other atom leaves its own by most of a bond. Other defects of the same atoms, such as swaps, weren't searched in full. Charge transition levels are thermodynamic, between the lowest shapes and spins found at each charge, and include the weakly screened energy of charging a sheet in vacuum. Of the band gaps, only the screened hybrid's and G₀W₀'s have that energy too, so a level just beyond another method's edge (a negative depth) can be inside a free sheet's gap. The screened hybrid's depths can be a few tenths of an eV too large, as its gap is mostly wider than G₀W₀'s and lacks spin–orbit coupling. A substrate or a dielectric would narrow the gap, and make donors and acceptors shallower. A carrier spreads over the cell if its mean weight on the outer half of the atoms is over 60% of that on all. A charge that is only such a carrier isn't counted, and a method that doesn't hold a charge has no value for its levels. A defect that is positive at mid-gap acts as a donor, and one that is negative as an acceptor, while a neutral one may still be a deep trap. There two charges are given where a level lies within 0.1 eV, and a neutral defect's spread carrier counts as given up. The screening length is 2π times the in-plane polarisability. One-electron levels are Kohn–Sham eigenvalues above that method's valence band, aligned by the far atoms with no charge correction. They're among the ten bands on either side of the last filled one, less those that spread over the cell. Without spin or spin–orbit coupling each holds two electrons. HSE06's solid reservoirs have r²SCAN+rVV10's cells, which are scaled to its own minimum unless they hold layers, chains or molecules. In a limit that is rich in one of the host's elements, the monolayer sets the other's, and no further compound is considered. A method in which the monolayer is unstable against its elements has no such limits. Heights count from the bent sheet, and nearest atoms are in Å from the defect's middle, with z along the normal. Moments are Hirshfeld's. A small v is a vacancy.", "notes": ["At the charge +2, r²SCAN+rVV10 didn't hold a further hole at the defect.", "In r²SCAN+rVV10 the level to the charge -2 lies well inside the conduction band, and isn't listed."], "host_values": {"vacuum": "Energies count from the mean of the two faces' vacuum levels. In HSE06 that of the S face, at positive z, lies 0.74 eV above the Se face's.", "lattice_constants_Å": {"HSE06": [3.222], "r²SCAN+rVV10": [3.234], "rev-vdW-DF2": [3.238]}, "bonds_in_HSE06_Å": {"W–S": [2.41], "W–Se": [2.52]}, "band_gap_eV": {"HSE06": 2.24, "screened hybrid": 2.76, "r²SCAN+rVV10": 1.85, "rev-vdW-DF2": 1.74, "r²SCAN+rVV10 with spin–orbit coupling": 1.58, "G₀W₀ from r²SCAN, on HSE06's structure": 2.54}, "valence_band_from_the_vacuum_eV": {"HSE06": -5.82, "screened hybrid": -6.12, "r²SCAN+rVV10": -5.67, "rev-vdW-DF2": -5.64, "r²SCAN+rVV10 with spin–orbit coupling": -5.43}, "static_screening_length_in_r²SCAN+rVV10_Å": 41.2, "formation_energy_eV_per_formula_unit": {"HSE06": -2.31, "r²SCAN+rVV10": -2.05, "rev-vdW-DF2": -1.95}}, "formation_energy_when_neutral_eV": {"from fcc Au and solid Se (P3_121)": {"HSE06": 3.4, "r²SCAN+rVV10": 3.49, "rev-vdW-DF2": 3.18}}, "charge_with_the_Fermi_level_at_mid_gap": {"HSE06": "0", "screened hybrid": "0", "r²SCAN+rVV10": "0", "rev-vdW-DF2": "0"}, "charges_stable_within_the_gap": {"HSE06": [1, 0, -1], "screened hybrid": [1, 0, -1]}, "charge_transition_levels": [{"transition": "(+1/0)", "from_the_vacuum_eV": {"HSE06": -4.97, "screened hybrid": -4.99, "r²SCAN+rVV10": -5.0, "rev-vdW-DF2": -5.04, "r²SCAN+rVV10 with spin–orbit coupling": -5.01}, "above_the_valence_band_eV": {"HSE06": 0.84, "screened hybrid": 1.12, "r²SCAN+rVV10": 0.67, "rev-vdW-DF2": 0.6, "r²SCAN+rVV10 with spin–orbit coupling": 0.42}, "below_the_conduction_band_eV": {"HSE06": 1.4, "screened hybrid": 1.64, "r²SCAN+rVV10": 1.18, "rev-vdW-DF2": 1.14, "r²SCAN+rVV10 with spin–orbit coupling": 1.16}}, {"transition": "(0/-1)", "from_the_vacuum_eV": {"HSE06": -3.97, "screened hybrid": -3.98, "r²SCAN+rVV10": -4.0, "rev-vdW-DF2": -4.03, "r²SCAN+rVV10 with spin–orbit coupling": -4.01}, "above_the_valence_band_eV": {"HSE06": 1.84, "screened hybrid": 2.13, "r²SCAN+rVV10": 1.67, "rev-vdW-DF2": 1.61, "r²SCAN+rVV10 with spin–orbit coupling": 1.42}, "below_the_conduction_band_eV": {"HSE06": 0.4, "screened hybrid": 0.63, "r²SCAN+rVV10": 0.18, "rev-vdW-DF2": 0.13, "r²SCAN+rVV10 with spin–orbit coupling": 0.16}}], "agreement_of_the_methods": "HSE06, r²SCAN+rVV10 and rev-vdW-DF2 agree on the sign of the formation energy from the elements, and span 0.31 eV, or 9% of the largest. HSE06, screened hybrid, r²SCAN+rVV10 and rev-vdW-DF2 agree on its charge at mid-gap. From the vacuum, the 4 functionals' (+1/0) levels span 0.07 eV, or 3% of HSE06's gap. From the vacuum, the 4 functionals' (0/-1) levels span 0.06 eV, or 3% of HSE06's gap.", "states": [{"charge": 1, "method": "HSE06", "net_spin_μB": 0, "structure": "One Au lies 0.32 Å outwards from a site of Se, with 3 W at 2.74 Å.", "Bader_charges_e": ["Au -0.23"], "one_electron_levels_in_the_gap_eV": {"HSE06": ["1.45 (×2): empty, 60% on W, 15% on Se, 13% on S, 12% on Au", "1.94: empty, 42% on Au, 33% on W, 18% on Se, 7% on S"], "r²SCAN+rVV10 with spin–orbit coupling": ["0.77 (×2): empty", "0.83 (×2): empty", "1.28 (×2): empty"]}, "charge_correction_eV": 0.79, "nearest_atoms": ["Au 0.00 0.00 -1.91", "W -1.59 0.92 0.13", "W 0.00 -1.84 0.13", "W 1.59 0.92 0.13", "Se 1.59 2.76 -1.59", "Se -3.19 -0.01 -1.59", "Se 1.60 -2.76 -1.59", "Se 3.19 -0.01 -1.59", "Se -1.60 -2.76 -1.59", "Se -1.59 2.76 -1.59", "S 0.00 0.00 1.65"]}, {"charge": 0, "method": "HSE06", "net_spin_μB": 1, "structure": "One Au lies 0.30 Å outwards from a site of Se, with 3 W at 2.71, 2.74 and 2.78 Å.", "largest_moments_μB": ["W 0.42", "W 0.23", "Au 0.11"], "Bader_charges_e": ["Au -0.28"], "one_electron_levels_in_the_gap_eV": {"HSE06": ["0.93: up, filled, 60% on W, 15% on Se, 13% on Au, 13% on S", "1.74: up, empty, 61% on W, 15% on Se, 12% on Au, 12% on S", "2.11: up, empty, 39% on Au, 35% on W, 19% on Se, 7% on S", "1.87 (×2): down, empty, 60% on W, 16% on Se, 12% on S, 12% on Au", "2.22: down, empty, 45% on W, 30% on Au, 18% on Se, 8% on S"], "r²SCAN+rVV10 with spin–orbit coupling": ["0.74: filled", "1.09: empty", "1.14: empty", "1.21: empty", "1.47: empty", "1.55: empty"]}, "nearest_atoms": ["Au 0.00 0.00 -1.89", "W 1.58 0.95 0.11", "W -1.56 1.00 0.13", "W 0.05 -1.88 0.16", "Se -3.15 0.03 -1.59", "Se 3.19 0.01 -1.59", "Se -1.56 -2.75 -1.58", "Se 1.59 2.79 -1.60", "Se 1.62 -2.76 -1.59", "Se -1.57 2.81 -1.60", "S 0.01 0.01 1.64"]}, {"charge": -1, "method": "HSE06", "net_spin_μB": 2, "structure": "One Au lies 0.27 Å outwards from a site of Se, with 3 W at 2.75 Å.", "largest_moments_μB": ["W 0.48", "W 0.48", "W 0.48", "Au 0.22"], "Bader_charges_e": ["Au -0.33"], "one_electron_levels_in_the_gap_eV": {"HSE06": ["1.21 (×2): up, filled, 60% on W, 15% on Se, 13% on Au, 12% on S", "0.05: down, filled, 56% on W, 32% on S, 9% on Se", "2.22 (×2): down, empty, 66% on W, 14% on Se, 12% on S, 8% on Au"], "r²SCAN+rVV10 with spin–orbit coupling": ["1.00: filled", "1.04: filled", "1.44: empty", "1.54: empty"]}, "charge_correction_eV": 0.74, "nearest_atoms": ["Au 0.00 0.00 -1.85", "W 1.64 0.95 0.14", "W 0.00 -1.89 0.14", "W -1.64 0.95 0.14", "Se -3.19 0.00 -1.59", "Se -1.60 2.76 -1.59", "Se 1.59 -2.77 -1.59", "Se 3.19 0.00 -1.60", "Se 1.59 2.77 -1.60", "Se -1.60 -2.77 -1.59", "S 0.00 0.00 1.62"], "next_states_found": [{"higher_by_eV": {"HSE06": 0.11}, "net_spin_μB": 0, "structure": "One Au lies 0.27 Å outwards from a site of Se, with 3 W at 2.72 and 2.76 (×2) Å. Its moments are opposed (a broken-symmetry state), so this isn't a true gap between multiplets."}]}], "run_times": ["r²SCAN+rVV10 single point in our DFT code (48 atoms): 16 s on 4 vCPUs (AMD EPYC).", "r²SCAN+rVV10 rough relaxations of the search, up to eight in turn, in our DFT code, 15 runs (48 atoms): 48 to 5,103 s each on 4 vCPUs (AMD EPYC 9755).", "relaxations with a learned potential, and not DFT (48 atoms): 3 s on one shared H100.", "r²SCAN+rVV10 single point in our DFT code, 5 runs (108 atoms): 33 to 139 s each on 16 vCPUs (AMD EPYC, AMD EPYC 9755).", "r²SCAN+rVV10 relaxation in our DFT code, 8 runs (108 atoms): 103 to 413 s each on 16 vCPUs (AMD EPYC 9755).", "HSE06 single point in our DFT code (108 atoms): 14 s on one H200.", "HSE06 relaxation in our DFT code, 5 runs (108 atoms): 11 to 25 s each on one H100.", "HSE06 search for a lower electronic state in our DFT code, 3 runs (108 atoms): 42 to 48 s each on one H100.", "r²SCAN+rVV10 search for a lower electronic state in our DFT code, 4 runs (108 atoms): 464 to 1,415 s each on 16 vCPUs (AMD EPYC 9755).", "screened hybrid single point in our DFT code (108 atoms): 34 s on one H200.", "screened hybrid single point with a search for a lower electronic state in our DFT code, 3 runs (108 atoms): 37 to 98 s each on one H100.", "rev-vdW-DF2 single point in our DFT code (108 atoms): 26 s on 16 vCPUs (AMD EPYC).", "rev-vdW-DF2 relaxation with a search for a lower electronic state in our DFT code, 3 runs (108 atoms): 116 to 433 s each on 16 vCPUs (AMD EPYC 9755).", "r²SCAN+rVV10 spin–orbit single point in our DFT code (108 atoms): 15 s on one H200.", "r²SCAN+rVV10 spin–orbit single point with a search for a lower electronic state in our DFT code, 3 runs (108 atoms): 18 to 69 s each on one H100."]}